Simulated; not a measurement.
{"material": "amorphous SiO₂/largely crystalline HfO₂ with an oxide layer of 75% Pb and 25% Th", "family": "dipole layers between amorphous silica and largely crystalline hafnia", "design": {"dopant": "Pb", "codopant": "Th", "share": 25}, "added_cations_1e14_per_cm2": {"Pb": 5.44, "Th": 1.81}, "method": "Learned potentials made this structure. NEP89 quenched the two films, and PET-MAD relaxed them, and then, with every mass set to 25 u, melted the middle of the stack at 5000 K, held it at 3200 K for 4.5 ps, cooled it to 1400 K in 9 ps and then to 100 K, and relaxed it. r²SCAN at 500 eV (PAW, Γ point, dipole correction) then relaxed it for up to 12 steps, towards 0.12 eV/Å. Atoms tagged 0 stayed where the potentials put them, and those tagged 2 moved as one body. The undoped stacks' and crystalline oxides' values were calculated beforehand in the DFT code, with the same PAW files. A threshold shift is the vacuum step of a blank, which is the same stack with a layer of HfO₂, less this stack's.", "check_against_measurements": "This method missed its check: for six elements, differences between mean shifts were 0.32 V off, where 0.25 was allowed and predicting no change gives 0.44. That supports a large change's direction, and not its size. The other quantities are unchecked. No measured shift was compared for Pb. No measured shift was compared for Th.", "limits": "There is no silicon channel, gate metal or fixed charge, and the layer was put at the interface by hand. The potentials have no explicit long-range electrostatics. PET-MAD's energies favour large dipoles more than r²SCAN's do, so it probably exaggerates differences between layers. The slab's free faces can set its gap. The melt's height is fixed by an assumed volume for each oxide, which the added thickness mostly repeats.", "note": "This is one small glass. Its step scatters from glass to glass by 0.6 to 1.2 V, depending on the layer, so only the mean of many is a prediction. A state's shares are as the DFT code divides it among the atoms, and another division would give other shares.", "zero_of_the_shifts": "The blank only adds HfO₂ to HfO₂, which should shift nothing, yet its vacuum step lies 0.26 ± 0.05 V from that of the stack with no layer, for an unknown cause. So the zero of these shifts is unsure by about that much, and those from the blank were mostly more negative than the measured ones.", "threshold_shift_of_all_cells_V": {"mean": -0.705, "standard_error": 0.078, "cells": 128, "mean_from_the_stack_with_no_layer": -0.44}, "r2SCAN": {"vacuum_step_hafnia_less_silica_eV": -0.188, "slab_gap_eV": 3.24, "highest_filled_state_shares": {"O": 0.8, "Si": 0.0, "Hf": 0.02, "Pb": 0.17, "Th": 0.01}, "lowest_empty_state_shares": {"O": 0.41, "Si": 0.05, "Hf": 0.0, "Pb": 0.54, "Th": 0.0}, "threshold_shift_V": -1.163, "largest_force_left_eV_per_angstrom": 0.161, "dopants": {"Pb": {"effective_coordination_number": 2.95, "oxygen_bond_angstrom": 2.293, "share_of_its_oxygens_on_Si": 0.33, "share_of_its_oxygens_on_Hf": 0.67}, "Th": {"effective_coordination_number": 6.43, "oxygen_bond_angstrom": 2.359, "share_of_its_oxygens_on_Si": 0.0, "share_of_its_oxygens_on_Hf": 1.0}}, "Si_O_Si_bridges": 46, "oxygens_on_one_Si": 4, "O_O_bonds": 0}, "structure_from_the_learned_potentials": {"cell_angstrom": [10.5, 10.5, 30.0], "elements": "O O O O Si O O Si O Si O Si O O O O O Si Si O O Si Si Si O Si O O O Si O O O Si Si O O O Si O Si O O Si O Si O O Si O O O O O Si O O O O O O Si O Si Si O O O Si O O Si O O Hf O O O O O Hf O Hf Hf O O O Hf Hf O Hf Hf O O Hf Hf O O O O O O O O O Hf O O Hf Hf O O O O O O O Hf O O O Hf Hf Hf O Hf Hf O O O Hf O O O Hf O O O Hf O Hf O Hf O O Pb O Pb O Pb O O O Th O O Pb Pb Th Pb O O", "tags": "111010101100111010101010011111110101000001110000000000011001110011110001112212122212112122222111111122121221212212112121112111222212211221112122111111111111111111", "positions_angstrom": [[2.088, 5.641, 11.83], [4.883, 6.808, 10.38], [9.859, 2.223, 12.28], [5.884, 2.443, 5.72], [0.748, 1.587, 11.706], [0.564, 1.267, 5.635], [7.118, 1.873, 12.178], [8.22, 1.629, 8.52], [0.389, 4.42, 10.272], [1.758, 5.343, 10.27], [4.979, 0.571, 7.485], [3.121, 4.092, 7.903], [6.587, 9.767, 11.839], [8.849, 5.973, 9.539], [1.064, 8.038, 12.348], [8.508, 2.124, 5.48], [7.684, 8.16, 9.972], [9.2, 8.319, 6.097], [1.526, 8.217, 9.211], [8.0, 7.351, 5.491], [5.754, 0.994, 10.034], [5.835, 0.018, 8.738], [7.62, 8.495, 11.596], [1.862, 1.843, 8.997], [3.276, 1.653, 5.851], [4.39, 7.844, 9.29], [8.518, 1.946, 10.034], [3.056, 4.828, 9.379], [9.982, 6.013, 12.102], [0.951, 6.452, 12.735], [8.366, 4.144, 11.356], [9.113, 9.098, 11.937], [7.012, 6.582, 7.768], [9.514, 5.178, 10.782], [3.934, 6.487, 6.39], [0.433, 9.104, 10.002], [9.583, 1.3, 7.717], [5.411, 6.386, 5.695], [4.66, 1.943, 6.67], [0.157, 7.94, 5.448], [6.974, 6.236, 6.167], [0.787, 0.057, 12.193], [3.209, 1.865, 9.922], [8.458, 2.52, 11.524], [1.915, 0.639, 7.905], [9.534, 1.0, 6.113], [1.792, 3.168, 8.035], [2.84, 7.321, 5.53], [8.152, 7.243, 8.728], [7.395, 0.229, 8.332], [2.162, 9.77, 5.644], [4.149, 7.168, 7.831], [7.429, 4.682, 5.848], [3.195, 5.057, 6.615], [1.643, 8.293, 6.027], [4.544, 1.093, 12.225], [1.223, 6.674, 9.567], [9.048, 9.944, 5.846], [7.467, 2.858, 7.762], [7.242, 7.274, 12.539], [4.375, 3.633, 11.589], [6.028, 0.756, 11.619], [4.41, 3.12, 7.759], [1.981, 0.748, 6.26], [3.591, 2.229, 11.476], [0.689, 1.653, 10.08], [5.451, 9.022, 9.012], [2.122, 2.292, 12.233], [7.337, 3.072, 6.154], [9.196, 7.953, 7.7], [1.437, 8.235, 7.624], [0.185, 9.177, 11.614], [2.284, 8.901, 18.824], [3.972, 4.151, 16.72], [2.208, 0.586, 24.124], [0.456, 6.985, 24.548], [7.388, 3.456, 20.922], [2.212, 9.833, 22.54], [5.374, 1.043, 19.533], [5.709, 9.84, 22.536], [9.207, 0.588, 24.122], [5.709, 7.313, 22.737], [9.25, 9.888, 20.382], [5.708, 0.59, 24.121], [0.383, 5.911, 20.424], [3.949, 7.48, 16.992], [5.708, 2.063, 22.731], [7.309, 2.17, 19.187], [7.46, 8.427, 23.02], [7.459, 4.545, 24.493], [5.708, 5.84, 24.125], [0.46, 3.173, 23.022], [3.96, 4.544, 24.497], [0.498, 3.44, 20.895], [7.345, 7.147, 18.705], [0.477, 2.105, 19.254], [0.86, 8.804, 16.633], [3.897, 6.11, 20.604], [5.765, 8.564, 18.955], [7.382, 5.916, 20.374], [0.458, 4.543, 24.494], [9.209, 7.308, 22.728], [0.362, 0.721, 20.85], [7.462, 6.987, 24.547], [7.54, 8.651, 20.93], [7.459, 3.177, 23.02], [2.208, 7.306, 22.734], [3.493, 0.609, 16.795], [3.957, 8.425, 23.024], [9.158, 4.769, 20.328], [7.459, 9.795, 24.495], [0.457, 9.792, 24.491], [5.904, 3.545, 18.765], [2.209, 2.056, 22.733], [3.947, 8.996, 20.821], [7.415, 1.253, 17.476], [3.956, 6.986, 24.552], [5.6, 4.792, 20.387], [9.21, 2.059, 22.733], [0.451, 8.618, 20.749], [3.934, 3.508, 20.771], [2.188, 4.872, 20.397], [3.958, 3.176, 23.022], [3.938, 7.507, 19.031], [10.178, 0.203, 18.587], [2.011, 9.973, 20.537], [2.208, 5.836, 24.126], [5.708, 4.591, 22.539], [3.958, 1.736, 24.548], [3.96, 9.794, 24.497], [5.192, 5.94, 16.473], [7.457, 1.737, 24.546], [9.206, 9.836, 22.537], [0.961, 1.849, 17.146], [5.912, 9.87, 20.451], [9.209, 4.586, 22.536], [0.458, 1.734, 24.552], [2.266, 6.146, 18.622], [1.743, 10.494, 17.356], [2.349, 0.95, 19.237], [9.208, 5.839, 24.12], [6.322, 4.942, 14.978], [0.459, 8.422, 23.019], [2.211, 4.585, 22.541], [9.187, 3.116, 19.033], [5.681, 4.81, 10.165], [2.002, 3.554, 18.818], [8.784, 10.286, 16.78], [6.978, 6.98, 16.716], [2.751, 7.973, 14.951], [7.695, 0.631, 20.431], [4.014, 6.145, 14.786], [1.145, 6.299, 14.297], [4.035, 2.281, 18.217], [8.796, 8.629, 18.672], [5.434, 6.032, 18.617], [4.447, 4.067, 14.113], [7.987, 6.324, 14.479], [0.369, 7.409, 18.543], [1.748, 4.483, 16.723], [9.107, 5.954, 18.524], [3.009, 8.6, 9.718]]}, "structure_after_r2SCAN": {"cell_angstrom": [10.5, 10.5, 30.0], "elements": "O O O O Si O O Si O Si O Si O O O O O Si Si O O Si Si Si O Si O O O Si O O O Si Si O O O Si O Si O O Si O Si O O Si O O O O O Si O O O O O O Si O Si Si O O O Si O O Si O O Hf O O O O O Hf O Hf Hf O O O Hf Hf O Hf Hf O O Hf Hf O O O O O O O O O Hf O O Hf Hf O O O O O O O Hf O O O Hf Hf Hf O Hf Hf O O O Hf O O O Hf O O O Hf O Hf O Hf O O Pb O Pb O Pb O O O Th O O Pb Pb Th Pb O O", "tags": "111010101100111010101010011111110101000001110000000000011001110011110001112212122212112122222111111122121221212212112121112111222212211221112122111111111111111111", "positions_angstrom": [[2.078, 5.722, 11.741], [4.892, 6.789, 10.376], [9.846, 2.264, 12.275], [5.884, 2.443, 5.72], [0.735, 1.633, 11.693], [0.564, 1.267, 5.635], [7.109, 1.885, 12.168], [8.22, 1.629, 8.52], [0.364, 4.422, 10.25], [1.712, 5.367, 10.207], [4.979, 0.571, 7.485], [3.121, 4.092, 7.903], [6.547, 9.79, 11.815], [8.828, 5.971, 9.529], [1.008, 8.097, 12.296], [8.508, 2.124, 5.48], [7.676, 8.19, 9.938], [9.2, 8.319, 6.097], [1.5, 8.225, 9.209], [8.0, 7.351, 5.491], [5.754, 1.021, 10.014], [5.835, 0.018, 8.738], [7.587, 8.529, 11.563], [1.862, 1.843, 8.997], [3.276, 1.653, 5.851], [4.382, 7.829, 9.303], [8.518, 1.947, 10.031], [3.025, 4.865, 9.347], [9.976, 6.041, 12.066], [0.94, 6.515, 12.663], [8.343, 4.156, 11.336], [9.068, 9.18, 11.886], [7.012, 6.582, 7.768], [9.495, 5.188, 10.775], [3.934, 6.487, 6.39], [0.416, 9.154, 9.963], [9.583, 1.3, 7.717], [5.411, 6.386, 5.695], [4.66, 1.943, 6.67], [0.157, 7.94, 5.448], [6.974, 6.236, 6.167], [0.763, 0.099, 12.17], [3.194, 1.867, 9.932], [8.44, 2.538, 11.515], [1.915, 0.639, 7.905], [9.534, 1.0, 6.113], [1.792, 3.168, 8.035], [2.84, 7.321, 5.53], [8.152, 7.243, 8.728], [7.395, 0.229, 8.332], [2.162, 9.77, 5.644], [4.149, 7.168, 7.831], [7.429, 4.682, 5.848], [3.195, 5.057, 6.615], [1.643, 8.293, 6.027], [4.519, 1.106, 12.204], [1.132, 6.686, 9.521], [9.048, 9.944, 5.846], [7.467, 2.858, 7.762], [7.223, 7.295, 12.477], [4.369, 3.652, 11.546], [6.003, 0.785, 11.605], [4.41, 3.12, 7.759], [1.981, 0.748, 6.26], [3.582, 2.267, 11.487], [0.675, 1.676, 10.066], [5.415, 9.035, 9.027], [2.101, 2.34, 12.225], [7.337, 3.072, 6.154], [9.196, 7.953, 7.7], [1.437, 8.235, 7.624], [0.136, 9.241, 11.568], [1.883, 9.962, 18.462], [3.311, 5.167, 16.309], [1.793, 1.664, 23.772], [0.04, 8.063, 24.196], [6.959, 4.503, 20.541], [1.796, 10.911, 22.188], [4.994, 2.094, 19.087], [5.294, 10.918, 22.184], [8.792, 1.666, 23.77], [5.293, 8.391, 22.385], [8.834, 10.94, 20.028], [5.293, 1.668, 23.769], [-0.04, 6.965, 20.085], [3.571, 8.438, 16.671], [5.293, 3.141, 22.379], [6.889, 3.232, 18.77], [7.044, 9.505, 22.668], [7.044, 5.623, 24.141], [5.293, 6.918, 23.773], [0.044, 4.251, 22.67], [3.544, 5.622, 24.145], [0.063, 4.499, 20.566], [6.94, 8.162, 18.372], [0.074, 3.158, 18.962], [0.485, 9.811, 16.276], [3.523, 7.178, 20.323], [5.378, 9.617, 18.594], [6.98, 6.973, 20.036], [0.043, 5.621, 24.141], [8.794, 8.386, 22.375], [-0.065, 1.78, 20.513], [7.046, 8.065, 24.195], [7.129, 9.729, 20.577], [7.044, 4.255, 22.667], [1.793, 8.384, 22.382], [3.048, 1.628, 16.45], [3.542, 9.503, 22.672], [8.754, 5.813, 19.98], [7.043, 10.873, 24.143], [0.042, 10.87, 24.139], [5.458, 4.612, 18.338], [1.793, 3.134, 22.38], [3.538, 10.061, 20.456], [7.172, 2.323, 17.092], [3.541, 8.064, 24.2], [5.194, 5.824, 20.05], [8.794, 3.137, 22.381], [0.04, 9.678, 20.399], [3.538, 4.562, 20.423], [1.787, 5.953, 20.072], [3.542, 4.254, 22.67], [3.532, 8.556, 18.739], [9.869, 1.195, 18.212], [1.592, 11.03, 20.185], [1.793, 6.914, 23.774], [5.292, 5.669, 22.186], [3.542, 2.814, 24.196], [3.544, 10.872, 24.145], [4.793, 6.796, 16.23], [7.042, 2.815, 24.194], [8.791, 10.914, 22.185], [0.578, 2.956, 16.792], [5.511, 10.943, 20.075], [8.794, 5.664, 22.184], [0.043, 2.812, 24.199], [1.879, 7.25, 18.389], [1.304, 11.511, 17.013], [1.94, 2.011, 18.898], [8.793, 6.917, 23.768], [5.848, 5.465, 15.021], [0.044, 9.5, 22.667], [1.795, 5.663, 22.189], [8.796, 4.166, 18.679], [5.706, 4.791, 10.195], [1.589, 4.597, 18.549], [8.394, 11.237, 16.402], [6.609, 7.795, 16.381], [2.611, 8.902, 14.713], [7.3, 1.692, 20.003], [4.044, 7.255, 14.381], [1.263, 6.326, 14.187], [3.558, 3.352, 17.856], [8.373, 9.671, 18.309], [5.022, 7.09, 18.335], [3.853, 5.07, 13.896], [7.678, 6.563, 14.61], [-0.016, 8.443, 18.217], [0.956, 5.263, 16.377], [8.708, 6.993, 18.178], [2.985, 8.551, 9.743]]}, "run_times": ["melt and quench of 2 cells with the learned potential PET-MAD, 64 runs (162 atoms): 2,107 to 6,017 s each on 4 vCPUs (AMD EPYC, Intel Xeon).", "r²SCAN relaxation, 128 runs (162 atoms): 150 to 1,161 s each on 16 vCPUs (AMD EPYC, Intel Xeon).", "HSE06 single point, 4 runs (162 atoms): 513 to 1,019 s each on 16 vCPUs (AMD EPYC, Intel Xeon)."]}